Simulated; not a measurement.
{"material": "amorphous As₂₇Ge₁₈Se₅₅", "nominal_atomic_percent": {"As": 27.0, "Ge": 18.0, "Se": 55.0}, "how_its_cells_were_made": "A learned potential (a NEP) cooled 6 melts of about 100 atoms (starting temperature 1200 K) at 0.7 K/ps, under 0.3 GPa, and another, PET-MAD, annealed them. VASP, in r²SCAN+rVV10 without spin, then relaxed each glass's atoms and volume at 0 K. The melts were cooled under a load, which was chosen to bring six trial glasses near their measured densities. So fast a quench leaves more disorder than a real glass has, and the composition may really crystallise or unmix.", "cells": 6, "density": {"method": "The volume that VASP's r²SCAN+rVV10 gave after the learned potential's quench.", "known_error": "It was about 4% under the measured density in 32 chalcogenide glasses and films.", "g_per_cm3": 4.32}, "thermal_conductivity": {"method": "Calculated by the harmonic theory of Allen and Feldman, in r²SCAN+rVV10 without spin, by our plane-wave PAW DFT code. That relaxed each cell's atoms again at its volume, to 0.003 eV/Å, and found its force constants by perturbation theory, at 300 eV and Γ. They were interpolated to 4×4×4 wavevectors, with the long-ranged forces of the Born charges. A mode's diffusivity sums its couplings to the others by the heat flux, and we gave that sum's delta function a Gaussian's standard deviation of 0.39 to 0.43 meV, which is four spacings of the lower half of the modes. The modes have Bose–Einstein statistics, and the structure is frozen at every temperature. Anharmonicity, the long free paths of sound waves, any electrons' heat and a film's interfaces are left out.", "known_error": "It usually reads low, and it failed its check on changes. For about 35 chalcogenide glasses and films at room temperature, it gave a median of about 0.75 of the measured value, and 0.6 to 1.15 for eight in ten. Most bulk selenides read about 0.7, as did Ge₂Sb₂Te₅, the best-measured film, while one laboratory's films and two Te-rich glasses mostly read high. It followed the changes among bulk Ge–Ga–Se glasses, but among like tellurides it did worse than assuming none. Other temperatures are unchecked, and many such glasses soften or crystallise below 600 K.", "numerical_tests": "In tests on about ten chalcogenide cells, another k-point moved the value at 300 K by up to 4%, and the recommended 500 eV by about 1% at most. Leaving out the Born charges' forces lowered it by 2 to 6%. VASP's force constants, with our own sum, gave 7% more in one cell. Twice the atoms moved GeSe₂'s by −1 ± 3%.", "at_300_k_w_per_m_k": 0.145, "its_standard_error_over_the_cells": 0.006, "by_cell_at_300_k_w_per_m_k": {"1": 0.16, "2": 0.151, "3": 0.143, "4": 0.149, "5": 0.119, "6": 0.15}, "thermal_diffusivity_at_300_k_mm2_per_s": 0.109, "by_temperature_w_per_m_k": {"100 K": 0.129, "150 K": 0.138, "200 K": 0.142, "250 K": 0.144, "300 K": 0.145, "400 K": 0.146, "500 K": 0.147, "600 K": 0.147}}, "minimum_thermal_conductivity": {"method": "Cahill and Pohl's formula, for comparison, with the speeds of sound from Voigt's averages of VASP's r²SCAN+rVV10 elastic constants. For those a learned potential proposed how the ions follow a strain.", "known_error": "It reads high. For about 35 chalcogenides, the value at 300 K was a median 1.3 times the measured one, and 1.1 to 2.1 for eight in ten. Such cells' Young's moduli average about 14% under the measured ones, so the speeds are probably a little low.", "longitudinal_and_transverse_speeds_km_per_s": [2.26, 1.21], "at_300_k_w_per_m_k": 0.27, "at_high_temperature_w_per_m_k": 0.27}, "thermodynamics": {"method": "Our harmonic sums over the same r²SCAN+rVV10 modes of our DFT code, at constant volume.", "known_error": "They weren't checked against measurements. They leave out anharmonicity, expansion, the glass transition and the configurational entropy.", "heat_capacity_j_per_g_k": {"100 K": 0.219, "150 K": 0.265, "200 K": 0.288, "250 K": 0.3, "300 K": 0.307, "400 K": 0.315, "500 K": 0.318, "600 K": 0.32}, "vibrational_entropy_at_300_k_j_per_k_and_mole_of_atoms": 40.1, "zero_point_energy_mev_per_atom": 27.9}, "vibrations": {"method": "Our sums over the same harmonic r²SCAN+rVV10 modes and Allen–Feldman diffusivities of our DFT code, with the cells pooled. A participation ratio is 1 where all atoms share a mode's energy equally.", "known_error": "They weren't checked against measurements. In four cells of various glasses, VASP's wavenumbers agreed within about 5 cm⁻¹ (root mean square). So small a cell describes the lowest band poorly, and overstates a localised mode's participation ratio.", "columns": ["per cent of the modes", "their mean diffusivity in mm²/s", "per cent of the conductivity at 300 K", "their mean participation ratio at Γ", "per cent of the infrared intensity at Γ, by the Born charges of every cell"], "by_wavenumber_per_cm": {"0 to 20": [2.6, 0.457, 11.6, 0.4, 0.1], "20 to 40": [7.9, 0.288, 22.1, 0.46, 0.6], "40 to 60": [9.6, 0.214, 19.8, 0.46, 1.3], "60 to 80": [10.1, 0.159, 15.4, 0.46, 2.0], "80 to 100": [10.2, 0.119, 11.6, 0.44, 3.4], "100 to 120": [7.9, 0.083, 6.2, 0.39, 2.8], "120 to 140": [5.5, 0.061, 3.2, 0.29, 2.3], "140 to 160": [2.9, 0.023, 0.6, 0.15, 1.8], "160 to 180": [1.2, 0.013, 0.1, 0.07, 2.1], "180 to 200": [4.3, 0.019, 0.7, 0.11, 7.8], "200 to 220": [5.7, 0.023, 1.2, 0.12, 11.9], "220 to 240": [7.6, 0.027, 1.8, 0.15, 18.3], "240 to 260": [8.5, 0.032, 2.4, 0.18, 17.1], "260 to 280": [7.5, 0.032, 2.0, 0.16, 13.4], "280 to 300": [5.5, 0.026, 1.2, 0.12, 9.3], "300 to 320": [2.8, 0.015, 0.3, 0.09, 5.5], "320 to 340": [0.2, 0.001, 0.0, 0.04, 0.2]}}, "dielectric_response": {"method": "Perturbation theory in r²SCAN+rVV10 by our DFT code, on one shifted k-point, with the ions' part from the harmonic modes at Γ. One soft mode can dominate that part in a cell, so these are medians over every cell.", "known_error": "These weren't checked against measurements, and defect levels in a quenched cell's gap can inflate them. In 99 chalcogenide cells the electronic constant was a median 6% above that of a method in VASP, and the static one 9%. In cells 2 and 6, the program warned that the k-points may be too few for this response.", "electronic_dielectric_constant": 7.63, "static_dielectric_constant": 11.0, "mean_born_charges_e": {"As": 1.02, "Ge": 2.36, "Se": -1.26}}, "run_times": ["r²SCAN+rVV10 relaxation, perturbation theory with a field and Allen–Feldman sums in our DFT code, 6 runs (98 to 102 atoms): 898 to 1,216 s each on 16 vCPUs (AMD EPYC)."]}